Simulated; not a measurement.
{"formula": "Nd3Ga3Ge2O10S3", "space_group": "P-62c", "property": "relaxed structure and ground state", "method": {"name": "HSEsol", "program": "our DFT code", "in_general": "The crystal is relaxed with density functional theory in our DFT code, a plane-wave PAW code, using HSEsol, a hybrid of PBEsol with a quarter of exact exchange at short range, with spin. DFT starts from a learned potential's guess (PET-MAD or PET-OMat) where that lies near the starting structure, and from the starting structure too where the guess goes far. A few collinear magnetic orders are tried wherever a moment survives, and the relaxation keeps the starting symmetry unless such an order lowers it. All this is at 0 K, for perfectly ordered crystals, without zero-point energy, spin–orbit coupling, a Hubbard U or long-range dispersion forces. Here r²SCAN relaxes each crystal first and searches its magnetic orders. HSEsol then relaxes it again on a coarser k-mesh, and its energy is corrected to the usual mesh by the change that r²SCAN shows between the two. In HSE06, where we tested it, that leaves an error of about 2 meV per atom in an insulator, and up to 20 in a metal. Where both functionals give a crystal no moments and a gap of over 0.15 eV, and r²SCAN shows that the coarser mesh displaces its structure, that is corrected in the same way.", "caveats": ["Holding 4f in the core can leave false steps in formation energy against La and Lu, which keep it in the valence. We haven't measured them in HSEsol. A frozen 4f shell overstates the lanthanides' contraction. In our r²SCAN tests against measured cells, insulators' volumes were typically 2% too large with Pr or Nd and 1 to 2% too small with Dy to Tm, against 0.5% too large with Y, La or Lu.", "HSEsol keeps HSE06's screening length, which HSE06's authors chose partly by its agreement with 13 solids' measured band gaps, and this crystal may have been among them.", "The starting structure is from Yan et al., Dalton Transactions, 2025, doi:10.1039/d5dt01100k, with one misprinted coordinate corrected.", "Our PAW files hold the 4f electrons of Nd in the core, as those of a trivalent ion, so its 4f moments and levels are left out unless a method treats that shell by name."]}, "notes": ["Nd is calculated as trivalent, with its 4f electrons held in the core, so their moment and levels are left out. Its PAW file is pslibrary's, regenerated by Quantum ESPRESSO 7.5's atomic code with an added f projector that was set by agreement with VASP.", "Holding 4f in the core can leave false steps in formation energy against La and Lu, which keep it in the valence. We haven't measured them in HSEsol. A frozen 4f shell overstates the lanthanides' contraction. In our r²SCAN tests against measured cells, insulators' volumes were typically 2% too large with Pr or Nd and 1 to 2% too small with Dy to Tm, against 0.5% too large with Y, La or Lu."], "values": {"volume_Å3_per_atom": 14.95, "density_g_per_cm3": 5.52, "formation_energy_eV_per_atom": -2.306, "band_gap_eV": 4.6, "magnetic_order_without_4f_moments": "none"}, "structure": {"cell": {"a": 9.966, "c": 7.299}, "sites": [["Nd", "6h", 0.0308, 0.3852, 0.25], ["Ga", "6g", 0.8089, 0, 0], ["Ge", "4f", "1/3", "2/3", 0.0065], ["O", "2c", "1/3", "2/3", 0.25], ["O", "6g", 0.1778, 0, 0], ["O", "12i", 0.1589, 0.5026, 0.5371], ["S", "6h", 0.0215, 0.6906, 0.25]], "relaxed_in": "HSEsol", "starting_structure": "a measured one, from a paper's table", "before_relaxation": {"space_group": "P-62c", "cell": {"a": 10.068, "c": 7.38}, "sites": [["Nd", "6h", 0.0252, 0.3821, 0.25], ["Ga", "6g", 0.8088, 0, 0], ["Ge", "4f", "1/3", "2/3", 0.0101], ["O", "2c", "1/3", "2/3", 0.25], ["O", "6g", 0.1778, 0, 0], ["O", "12i", 0.1594, 0.5029, 0.5357], ["S", "6h", 0.0183, 0.6896, 0.25]]}}, "notes_on_the_results": {"notes": ["Relaxed Nd₃Ga₃Ge₂O₁₀S₃: space group P-62c, 42 atoms in the primitive cell, 14.95 Å³ per atom, 5.52 g/cm³", "Neighbours: Nd has 7 O at 2.32 to 2.92 Å and 2 S at 3.08 and 3.09 Å [1 more S at 3.85 Å]. Ga has 2 O at 1.84 Å (113° apart) and 2 S at 2.24 Å [GaO₂S₂ tetrahedron, angles 104 to 113°]. Ge has 4 O (3 at 1.72 and 1 at 1.78 Å) [GeO₄, with angles of 101 and 117°]. O1 has 2 Ge at 1.78 Å (180° apart) and 3 Nd at 2.92 Å. O2 has 2 Ga at 1.84 Å (127° apart) and 2 Nd at 2.66 Å. O3 has 1 Ge at 1.72 Å and 2 Nd at 2.32 and 2.43 Å. S has 2 Ga at 2.24 Å (109° apart) and 2 Nd at 3.08 and 3.09 Å. The shortest Ga–Ga distance is 3.30 Å, Nd–Ge 3.41 Å, Ge–Ge 3.55 Å, Nd–Ga 3.57 Å and Nd–Nd 3.69 Å.", "Formation energy: −2.306 eV per atom, from double hcp Nd (space group P6_3/mmc), α-Ga (space group Cmce), Ge (space group Fd-3m), O₂ molecules and orthorhombic S₈ (space group Fddd).", "Magnetism: no moments. Nd's 4f moment is left out, since its 4f electrons are held in the core.", "r²SCAN had relaxed the crystal to 15.35 Å³ per atom.", "Band gap (HSEsol): 4.60 eV. Whether it is direct is left open, since the calculated cell is nearly 2 copies of a smaller one, whose bands it folds together. On this structure r²SCAN's gap is 3.89 eV."]}, "run_times": {"this_calculation": ["The learned potential PET-OMat, first guess at the structure, which DFT may not use (42 atoms): 10 s on 4 vCPUs (Intel Xeon).", "Our DFT code, r²SCAN single point, 3 runs (42 atoms): from 15 s (80 k-points) to 22 s (36 k-points, spin-polarised) on 16 vCPUs, summing to 57 s.", "Our DFT code, r²SCAN single point (42 atoms, 12 k-points): 18 s on 4 vCPUs (AMD EPYC).", "Our DFT code, r²SCAN relaxation (42 atoms, 36 k-points, 5 steps): 21 s on 16 vCPUs (AMD EPYC).", "Our DFT code, HSEsol relaxation (42 atoms, 12 k-points, 8 steps): 40 min on 16 vCPUs (AMD EPYC).", "Our DFT code, r²SCAN single point with band energies, 3 runs (42 atoms, 36 k-points): from 24 s (bands at 14 k-points) to 69 s (bands at 40 k-points) on 16 vCPUs (Intel Xeon), summing to 2.4 min.", "Our DFT code, HSEsol single point with band energies (42 atoms, 12 k-points, bands at 1 k-point): 2.8 min on 16 vCPUs (AMD EPYC).", "Together these used 12 vCPU-hours."]}}